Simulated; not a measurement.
{"formula": "Na3OsO4", "space_group": "P2/c", "property": "band gap", "method": {"name": "HSE06, without phonons or spin–orbit coupling", "program": "dft", "known_error": "In our one test on a magnet of a 4d or 5d metal HSE06's gap was about 2 eV wider than the measured one, and in 44 magnetic insulators of 3d metals it missed by 0.7 eV on average."}, "notes": ["Whether the gap is direct is judged in the zone of the magnetic cell, which is twice as large as the crystal's primitive cell and folds its bands.", "Excitations within a partly filled d shell can absorb light far below this gap.", "Spin–orbit coupling, which is left out, may change this gap.", "The remaining notes are on the crystal's structure and ground state.", "The magnetic orders were compared without spin–orbit coupling, which is strong on Os, and can change which is lowest.", "r²SCAN can choose the wrong magnetic order, or give one to a crystal that really has none."], "caution": "The crystal's structure or ground state is in some doubt; see the notes after the results.", "structure": {"cell": {"a": 5.671, "b": 6.449, "c": 5.441, "beta": 109.75}, "sites": [["Na", "2e", 0, 0.1219, 0.25], ["Na", "2e", 0, 0.6152, 0.25], ["Na", "2f", 0.5, 0.3801, 0.25], ["Os", "2f", 0.5, 0.87, 0.25], ["O", "4g", 0.2769, 0.3335, 0.5402], ["O", "4g", 0.3048, 0.0996, 0.9933]], "relaxed_in": "r²SCAN", "starting_structure": "a calculated one from the Alexandria database"}, "values": {"band_gap_eV": 2.78, "gap_type": "indirect", "least_direct_gap_eV": 2.85, "band_gap_with_spin_orbit_eV": null}, "ground_state": {"method": "r²SCAN", "program": "dft", "energy_above_hull_meV_per_atom": 0, "band_gap_eV": 1.5, "band_gap_with_spin_orbit_eV": 1.22, "magnetic_order": "antiferromagnetic"}, "notes_on_the_results": {"notes": ["HSE06 with spin–orbit coupling isn't set up here for magnets. The change that the coupling makes in r²SCAN would leave a gap of 2.49 eV, but what it does to this partly filled shell there needn't hold in HSE06.", "The remaining notes are on the crystal's structure and ground state.", "The ground state's band edges weren't searched for again with spin–orbit coupling, so its gap with that may be too wide."]}, "run_times": {"this_property": ["HSE06 single point with band energies (32 atoms, 24 k-points, bands at 6 k-points, spin-polarised): 99 s on 16 vCPUs (Intel Xeon)."]}}